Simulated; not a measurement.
{"formula": "ScRuAl2", "space_group": "P2_1/m", "property": "plasma frequency and Fermi velocity", "method": {"name": "r²SCAN", "program": "The DFT code and BoltzTraP2 26.3.1", "known_error": "In our tests on 28 metals, its plasma frequencies missed the measured ones by 13% in the median and were mostly too high, most of all in the magnets Fe and FeSn, at 1.7 and 2.6 times the measured."}, "notes": ["BoltzTraP2 interpolated the bands from 455 irreducible k-points. The sums over the Fermi surface are at 300 K, without spin–orbit coupling. The plasma frequency is Drude's, unscreened. All electrons are taken to have one mean free path λ, which isn't calculated. Correlations that make electrons heavier are left out."], "structure": {"cell": {"a": 4.385, "b": 6.215, "c": 5.157, "beta": 107.89}, "sites": [["Sc", "2e", 0.0522, 0.25, 0.1428], ["Ru", "2e", 0.868, 0.25, 0.6021], ["Al", "4f", 0.406, 0.0461, 0.7211]], "relaxed_in": "r²SCAN", "starting_structure": "a calculated one from the Alexandria database"}, "values": {"plasma_frequency_eV": 3.52, "rms_fermi_velocity_1e5_m_per_s": 4.36, "resistivity_times_mean_free_path_1e-16_ohm_m2": 18.3, "lowest_plasma_frequency_eV": 3.11, "highest_plasma_frequency_eV": 4.03, "resistivity_times_mean_free_path_along_best_axis_1e-16_ohm_m2": 13.1, "resistivity_times_mean_free_path_along_worst_axis_1e-16_ohm_m2": 25.6}, "ground_state": {"method": "r²SCAN", "program": "dft", "energy_above_hull_meV_per_atom": 95, "magnetic_order": "none"}, "notes_on_the_results": {"notes": ["The plasma frequency is 4.03 eV at 18° from a, 3.34 at 18° from the normal to the ab plane and 3.11 along b, with a root mean square of 3.52. On their own k-mesh, these sums have 0.42 states per eV and atom at the Fermi level.", "The resistivity times λ is 13.1 × 10⁻¹⁶ Ω m² at 18° from a, 20.6 at 18° from the normal to the ab plane and 25.6 along b, with a harmonic mean of 18.3."]}, "run_times": {"this_property": ["r²SCAN single point with band energies, 3 runs (8 atoms, 350 k-points): from 6 s (bands at 165 k-points) to 14 s (bands at 455 k-points) on 16 vCPUs, summing to 32 s.", "BoltzTraP2, band interpolation and Boltzmann transport, 2 runs (8 atoms, 6 bands): 4 s (165 irreducible k-points) and 6 s (455 irreducible k-points) on 4 vCPUs.", "Together these used 9.2 vCPU-minutes."]}}